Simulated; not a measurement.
{"formula": "In5Al", "space_group": "Cm", "property": "orbital make-up of the electronic states", "method": {"name": "r²SCAN, with Löwdin's projections of the states", "program": "our DFT code", "known_error": "In our tests on 61 crystals, our DFT code and VASP agreed within 0.05 eV on a centre and 1 point on a share nine times in ten, but another choice of orbitals often changes a share by 10 to 60% of itself, and typically moves a centre by 0.1 eV, or by 0.3 for an early metal's d and 0.7 for a metal's p."}, "notes": ["Our DFT code projects the states on free atoms' orbitals, made orthogonal by Löwdin's method, and our own script averages over energy, so counts and shares are approximate.", "A shell's centre is the mean energy of the middle 80% of its filled states, over all its element's atoms, and its marks are the means around their 10% and 90% points. Its count includes its share of the bonds, so a formally empty shell has one too.", "Energies are from the Fermi level, and states are counted down to −17 eV. A shell may have gaps between its marks, so its centre is a mean and needn't be a level. Weight in a distant band can pull a mark far out, and the centre too.", "Densities of states are of both spins, and are converged to about 5%, except beside narrow peaks and in dips. Those at the Fermi level are averaged over about 0.1 eV, so beside a steep edge they take in its tail.", "The rest of the states lies in shells that aren't named, such as most elements' outer s, or in no orbital, as between the atoms.", "These states are calculated without spin–orbit coupling, which would split In 5p."], "caution": "The crystal's structure or ground state is in some doubt; see the notes after the results.", "values": {"filled_shells": {"In 5s": {"electrons_per_atom": 1.2, "centre_eV": -4.8, "lower_mark_eV": -8.6, "upper_mark_eV": -1.1}, "In 5p": {"electrons_per_atom": 1.8, "centre_eV": -3.52, "lower_mark_eV": -7.9, "upper_mark_eV": -0.6}, "Al 3p": {"electrons_per_atom": 1.9, "centre_eV": -3.64, "lower_mark_eV": -7.9, "upper_mark_eV": -0.6}}, "states_at_the_fermi_level_per_eV_per_atom": 0.43, "mean_states_per_eV_per_atom_in_ranges_from_the_fermi_level": {"−1.5 to 0 eV": 0.43, "−0.3 to 0 eV": 0.46, "0 to 0.3 eV": 0.4, "0 to 1.5 eV": 0.44}, "shares_at_the_fermi_level_percent": {"In 5p": 57, "In 5s": 24, "Al 3p": 12, "the rest": 7}, "states_at_the_fermi_level_per_eV_per_atom_of_its_element": {"In 5s": 0.12, "In 5p": 0.3, "Al 3p": 0.31}}, "structure": {"cell": {"a": 11.363, "b": 3.142, "c": 8.671, "beta": 102.64}, "sites": [["In", "2a", 0, 0, 0], ["In", "2a", 0.0665, -0.5, 0.3554], ["In", "2a", 0.2715, 0, 0.0766], ["In", "2a", 0.4369, 0, 0.6624], ["In", "2a", 0.7094, 0, 0.7296], ["Al", "2a", 0.8296, 0, 0.3748]], "relaxed_in": "r²SCAN", "starting_structure": "a calculated one from the Alexandria database"}, "ground_state": {"method": "r²SCAN", "program": "our DFT code", "energy_above_hull_meV_per_atom": 85, "magnetic_order": "none"}, "notes_on_the_results": {"notes": ["Within 1.5 eV of the Fermi level the density of states, per eV and atom and averaged over about 0.1 eV, is highest (0.50) at the upper end of that range. Within 1.5 eV of the Fermi level it is lowest (0.38) at +0.30 eV.", "The remaining notes are on the crystal's structure and ground state.", "The crystal's relaxation moved far from the starting structure."]}, "run_times": {"this_property": ["Our DFT code, r²SCAN single point with density of states (6 atoms, 720 k-points, 3,872-point k-mesh for the density of states): 2.4 min on 16 vCPUs (Intel Xeon)."]}}